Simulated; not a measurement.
{"formula": "Y4C3", "space_group": "I-43d", "property": "band gap", "method": {"name": "HSE06, without phonons or spin–orbit coupling, but for the values that name the coupling", "program": "dft", "known_error": "In our tests on 150 semiconductors to which it gave 1 to 4 eV, HSE06 missed the measured gap by 0.3 eV on average, and was up to about 1 eV too narrow in ionic ones."}, "structure": {"cell": {"a": 7.879}, "sites": [["Y", "16c", 0.0447, 0.0447, 0.0447], ["C", "12a", 0.375, 0, 0.25]], "relaxed_in": "r²SCAN", "starting_structure": "a calculated one from the Alexandria database"}, "values": {"band_gap_eV": 1.14, "gap_type": "direct", "valence_top_at": "Γ", "conduction_bottom_at": "Γ", "least_direct_gap_eV": 1.14, "band_gap_with_spin_orbit_eV": 1.13}, "ground_state": {"method": "r²SCAN", "program": "dft", "energy_above_hull_meV_per_atom": 52, "band_gap_eV": 0.8, "magnetic_order": "none"}, "notes_on_the_results": {"notes": ["The gap with spin–orbit coupling is HSE06's, less the 0.01 eV that the coupling takes from the gap in r²SCAN on this structure."]}, "run_times": {"this_property": ["HSE06 single point (14 atoms, 4×4×4 k-mesh): 18 s on 16 vCPUs (AMD EPYC).", "r²SCAN+SOC single point with band energies (14 atoms, 4×4×4 k-mesh, with a search for the band edges): 70 s on 16 vCPUs (Intel Xeon).", "Together these used 23 vCPU-minutes.", "Of these, the runs added for a study of the band edges with spin–orbit coupling used 19 vCPU-minutes."]}}